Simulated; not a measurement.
{"formula": "Zn3BeSe4", "space_group": "I-42m", "property": "elastic stiffness", "method": {"name": "r²SCAN, from the stresses under strains of about 1% with the atoms relaxed, at 0 K", "program": "dft", "known_error": "In our tests of r²SCAN on semiconductors and insulators without moments, the bulk modulus was typically 6% from the measured one (167 crystals), and the shear modulus 4%, mostly too high (57)."}, "notes": ["The constants are the independent ones, in Voigt's notation, with x along a and y in the plane of a and b.", "The first three moduli are a polycrystal's, as Hill's means of Reuss's and Voigt's bounds, and they give the sound speeds and the Debye temperature. The hydrostatic bulk modulus is a single crystal's, in the limit of zero pressure. The minimum conductivity is Cahill's estimate of what vibrations alone would carry in the same solid fully disordered, at high temperature, and isn't the crystal's.", "An elastically stable crystal can still have unstable vibrations.", "The remaining notes are on the crystal's structure and ground state.", "The gap in r²SCAN is typically 20 to 30% too narrow, by our tests."], "values": {"bulk_modulus_GPa": 68.7, "shear_modulus_GPa": 35.2, "young_modulus_GPa": 90.1, "poisson_ratio": 0.28, "elastically_stable": true, "elastic_constants_GPa": {"C11": 99.5, "C12": 53.4, "C13": 53.4, "C33": 98.4, "C44": 46.9, "C66": 47.1}, "density_g_per_cm3": 5.1, "hydrostatic_bulk_modulus_GPa": 68.7, "bulk_modulus_bounds_GPa": [68.7, 68.7], "shear_modulus_bounds_GPa": [33.0, 37.3], "universal_anisotropy_index": 0.65, "bulk_over_shear_modulus": 1.95, "young_moduli_along_x_y_z_GPa": [62.1, 62.1, 61.1], "linear_compressibilities_along_x_y_z_per_TPa": [4.82, 4.82, 4.93], "longitudinal_sound_speed_km_per_s": 4.76, "transverse_sound_speed_km_per_s": 2.63, "mean_sound_speed_km_per_s": 2.93, "debye_temperature_K": 315, "minimum_lattice_thermal_conductivity_W_per_m_K": 0.73}, "structure": {"cell": {"a": 5.542, "c": 11.049}, "sites": [["Zn", "2a", 0, 0, 0], ["Zn", "4d", 0, 0.5, 0.25], ["Be", "2b", 0, 0, 0.5], ["Se", "8i", 0.2342, 0.2342, 0.3815]], "relaxed_in": "r²SCAN", "starting_structure": "a calculated one from the Alexandria database"}, "ground_state": {"method": "r²SCAN", "program": "dft", "energy_above_hull_meV_per_atom": 10, "magnetic_order": "none"}, "run_times": {"this_property": ["r²SCAN relaxation in a fixed cell for the elastic constants, 2 runs (8 atoms, 147 k-points, 4 steps): 12 to 13 s each on 16 vCPUs (AMD EPYC).", "r²SCAN relaxation in a fixed cell for the elastic constants, 2 runs (8 atoms, 147 k-points, 4 steps): 31 to 34 s each on 4 vCPUs (AMD EPYC).", "Together these used 11 vCPU-minutes."]}}